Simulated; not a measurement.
{"formula": "K2BiScSe4", "space_group": "P2/m", "property": "relaxed structure and formation energy", "method": {"name": "r²SCAN+rVV10", "program": "dft"}, "notes": ["A learned potential took the relaxation's first steps, and DFT finished it. No distortion of lower symmetry was looked for, except any that an order of spins or orbitals brings, so the crystal may be unstable against one.", "The values with spin–orbit coupling rest on a further run, with no atom moved. All the others leave it out. In our tests on four compounds of Pb, formation energies lay 0.12 eV per atom below measured enthalpies on average without the coupling, and 0.03 below with it.", "The hull is built from a list of measured and predicted phases of these elements, in the same method. Most of those were relaxed by a learned potential and then loosely by DFT, which in a few left the potential's cell as it was.", "In our tests the cohesive energies of 22 transition metals missed by 0.4 eV per atom on average, and a compound carries its elements' errors in proportion.", "Without spin–orbit coupling, which lowers free atoms of Tl, Pb, Bi and Po, the cohesive energy is too high.", "A label such as K1 counts that element's sites, in the structure's order.", "The formation energy is relative to bcc K, rhombohedral Bi, hcp Sc (ferromagnetic in r²SCAN+rVV10, unlike the real metal; the moments lower that metal by about 40 meV per Sc atom) and trigonal Se.", "Our list of phases has no other structure of this formula, so none was compared.", "Without spin–orbit coupling, the gap in r²SCAN+rVV10 of a compound of Pb, Bi or Po can be far wider than the real one, as it is in PbTe and Bi₂Te₃.", "With spin–orbit coupling a gap in r²SCAN+rVV10 is usually too narrow, so it needn't be nearer the real one than the gap without."], "values": {"formation_energy_eV_per_atom": -1.398, "energy_above_hull_meV_per_atom": 11, "cohesive_energy_eV_per_atom": 3.82, "band_gap_eV": 1.98, "gap_is_direct": false, "least_direct_gap_eV": 2.12, "density_g_per_cm3": 4.82, "volume_Å3_per_atom": 27.9, "magnetic_order": "none", "formation_energy_with_spin_orbit_eV_per_atom": -1.358, "band_gap_with_spin_orbit_eV": 1.58, "least_direct_gap_with_spin_orbit_eV": 1.63, "dimensions_of_bonding": 3, "is_polar": false, "nearest_neighbours_Å": {"Sc–Se": 2.75, "Bi–Se": 2.92, "K–Se": 3.2}, "neighbours": {"K1": "6 Se (4 at 3.33 and 2 at 3.34 Å) [KSe₆ octahedron, angles 76 to 104°]", "K2": "6 Se at 3.20 Å [KSe₆ octahedron, angles 76 to 104°]", "Bi": "6 Se at 2.92 Å [BiSe₆ octahedron, angles 83 to 97°]", "Sc": "6 Se (2 at 2.75 and 4 at 2.78 Å) [ScSe₆ octahedron, angles 85 to 95°]", "Se1": "1 Sc at 2.75 Å, 2 Bi at 2.92 Å and 3 K (2 at 3.20 and 1 at 3.34 Å)", "Se2": "2 Sc at 2.78 Å, 1 Bi at 2.92 Å and 3 K (1 at 3.20 and 2 at 3.33 Å)"}, "lowest_mixture_of_other_formulas": [{"formula": "KBiSe2", "space_group": "R-3m", "share_of_atoms": 0.5, "formation_energy_eV_per_atom": -0.928}, {"formula": "KScSe2", "space_group": "R-3m", "share_of_atoms": 0.5, "formation_energy_eV_per_atom": -1.891, "structure_is_by_analogy": true}], "energy_above_that_mixture_meV_per_atom": 11}, "structure": {"cell": {"a": 7.206, "b": 4.11, "c": 7.891, "beta": 107.21}, "sites": [["K", "1a", 0, 0, 0], ["K", "1e", 0.5, 0.5, 0], ["Bi", "1f", 0, 0.5, 0.5], ["Sc", "1g", 0.5, 0, 0.5], ["Se", "2m", 0.2546, 0, 0.709], ["Se", "2n", 0.2823, 0.5, 0.2997]], "relaxed_in": "r²SCAN+rVV10", "before_relaxation": {"source": "a calculated one from the Alexandria database", "space_group": "P2/m", "cell": {"a": 7.283, "b": 4.161, "c": 8.016, "beta": 107.19}, "sites": [["K", "1a", 0, 0, 0], ["K", "1e", 0.5, 0.5, 0], ["Bi", "1f", 0, 0.5, 0.5], ["Sc", "1g", 0.5, 0, 0.5], ["Se", "2m", 0.2546, 0, 0.7061], ["Se", "2n", 0.2837, 0.5, 0.3025]]}}, "notes_on_the_results": {"notes": ["Through its 6 Se, Bi shares edges with 2 Bi and 4 Sc. Through its 6 Se, Sc shares edges with 4 Bi and 2 Sc. That count leaves out K.", "No moments survive from a start with parallel spins.", "The band gap is indirect, from the zone-boundary point k = (0.5, 0, 0) to Γ. The least direct gap lies at the zone-boundary point k = (0.5, 0, 0). Here k is in the reciprocal axes of the conventional cell."], "on_the_method": {"known_error": "On compounds with a large volume per atom in our tests, it missed measured formation enthalpies by 0.06 eV per atom and volumes by 1.7% on average. Its competing phases and elements may have used any of our builds. Put on one zero, their energies agreed within 0.13 meV per atom in nine of ten, but about one magnetic run in fifty ended in another state."}}, "run_times": {"relaxation_and_ground_state": ["The learned potential PET-MAD, first guess at the structure, which DFT may not use (8 atoms): 8 s on 4 vCPUs (AMD EPYC).", "r²SCAN+rVV10 single point, 3 runs (8 atoms): from 9 s (32 k-points) to 21 s (48 k-points, spin-polarised) on 4 vCPUs (Intel Xeon), summing to 46 s.", "r²SCAN+rVV10 relaxation (8 atoms, 48 k-points, 5 steps): 19 s on 4 vCPUs (Intel Xeon).", "r²SCAN+rVV10 single point with band energies (8 atoms, 48 k-points, bands at 97 k-points): 9 s on 16 vCPUs (Intel Xeon).", "r²SCAN+rVV10 single point with band energies (8 atoms, 48 k-points, bands at 26 k-points): 15 s on 4 vCPUs (Intel Xeon).", "r²SCAN+rVV10+SOC single point with band energies, 2 runs (8 atoms, 32 k-points): 7 s (bands at 12 k-points) and 9 s (with a search for the band edges over many further k-points) on 16 vCPUs (Intel Xeon).", "Together these used 13 vCPU-minutes."]}}